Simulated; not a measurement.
{"series": "AlI3* → AlI2* + I* on Al₃Ti(110)", "what_changes": "the layer that covers the face", "about": "These values are gathered from the members' own records, and the series may have further members that aren't given here. A pair of members is compared in the methods that have both. The methods disagree on it if two put it in opposite orders, each by more than any stated margin, and it's otherwise too close to tell if one is within that margin. Signs are counted likewise. A percentage is null where the mean size is within the margin. Agreement between methods doesn't show that they're right.", "quantities": [{"quantity": "the top above the free molecule, in eV", "methods_and_checks": ["Plane-wave PAW DFT. rev-vdW-DF2 made the structures and vibrations, from starts that learned potentials proposed, and r²SCAN+rVV10, optB88-vdW and RPBE are single points on those structures. optB88-vdW is close kin to rev-vdW-DF2, so their agreement shows little. RPBE has no dispersion, so it binds large fragments too weakly, to the slab and to each other. A star marks what is adsorbed. Energies are electronic, with no zero-point energy unless they say so. PET-MAD ran with D3 dispersion. A covered cell keeps its whole layer, and no barrier to getting through that is counted. Against 15 barriers of small molecules on Ru, Rh, Ir and NiAl, derived from measurements (three are those of functionals that match molecular beams, one of them RPBE), the mean absolute error was 0.41 eV (46% of the mean size) in rev-vdW-DF2, 0.50 (55%) in r²SCAN+rVV10, 0.35 (39%) in optB88-vdW and 0.16 (18%) in RPBE. On average rev-vdW-DF2 put the 7 from the gas 0.56 eV (77%) too low, the 5 splittings on the surface 0.29 eV (31%) too low and the 3 recombinations 0.28 eV (22%) too high. In rev-vdW-DF2, 29 differences between them of over 0.2 eV (0.87 on average) were 58% off, and 86% had the right sign. So rev-vdW-DF2 missed our pass mark (0.2 eV and 25%, with differences under 50% off and 85% right in sign). RPBE met it. Trends between faces are barely tested. No measured case had a halogen, a precursor or a large ligand, or was on Mo or a silicide. That check is of clean faces. Among spectators only two values were checked, water's binding among O on Ru and CO's barrier to burning among O on Rh (with 0.44 of a layer, against the measured 0.5), and the mean absolute error was 0.18 eV (20% of the mean size) in rev-vdW-DF2, 0.33 (37%) in r²SCAN+rVV10, 0.18 (21%) in optB88-vdW and 0.27 (30%) in RPBE. These are too few for a pass."], "members": [{"member": "none", "rev-vdW-DF2": -2.43, "r²SCAN+rVV10": -2.47, "optB88-vdW": -2.37, "RPBE": -1.35}, {"member": "CH3CH(CH3)O*, 5 in the cell, or 3.6 a nm²", "note": "Its own record lists doubts. ", "rev-vdW-DF2": -0.98, "r²SCAN+rVV10": -1.23, "optB88-vdW": -1.01, "RPBE": 1.66}, {"member": "N(CH3)2*, 5 in the cell, or 3.6 a nm²", "note": "Its own record lists doubts. ", "rev-vdW-DF2": -0.4, "r²SCAN+rVV10": -0.43, "optB88-vdW": -0.45, "RPBE": 1.73}, {"member": "I*, 9 in the cell, or 6.4 a nm²", "note": "On the lowest proposed path DFT couldn't converge this step's saddle, so the barrier is only an estimate, which may be too high or too low. Its own record lists doubts. ", "rev-vdW-DF2": 1.31, "r²SCAN+rVV10": 1.53, "optB88-vdW": 1.38, "RPBE": 3.64}, {"member": "Br*, 12 in the cell, or 8.6 a nm²", "note": "Its own record lists doubts. ", "r²SCAN+rVV10": 0.2, "optB88-vdW": -0.07, "RPBE": 1.3}, {"member": "CH3*, 12 in the cell, or 8.6 a nm²", "note": "On the lowest proposed path DFT couldn't converge this step's saddle, so the barrier is only an estimate, which may be too high or too low. Its own record lists doubts. ", "r²SCAN+rVV10": 2.06, "optB88-vdW": 2.19, "RPBE": 4.33}, {"member": "Cl*, 14 in the cell, or 10.0 a nm²", "note": "Its own record lists doubts. ", "rev-vdW-DF2": 0.48, "r²SCAN+rVV10": 0.46, "optB88-vdW": 0.26, "RPBE": 1.61}, {"member": "F*, 21 in the cell, or 15.0 a nm²", "note": "On the lowest proposed path DFT couldn't converge this step's saddle, so the barrier is only an estimate, which may be too high or too low. Its own record lists doubts. ", "rev-vdW-DF2": 0.16, "r²SCAN+rVV10": 0.02, "optB88-vdW": -0.02, "RPBE": 1.34}, {"member": "Al*, 24 in the cell, or 17.1 a nm²", "note": "Its own record lists doubts.", "rev-vdW-DF2": -1.55, "r²SCAN+rVV10": -1.46, "optB88-vdW": -1.57, "RPBE": -0.54}, {"member": "Ti*, 25 in the cell, or 17.9 a nm²", "note": "The saddle's mode hardly changes the reacting Al–I distance, so it's mainly another motion, such as a turn, a slide or an approach to the slab. Its own record lists doubts.", "rev-vdW-DF2": -4.28, "r²SCAN+rVV10": -4.26, "optB88-vdW": -4.38, "RPBE": -2.93}]}]}